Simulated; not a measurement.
{"subject": "3C-SiC with Ti on 3.12% of the Si sites (1.5×10²¹ cm⁻³)", "series": ["Dopants on 3.12% of the Si sites of 3C-SiC (1.5×10²¹ cm⁻³)", "Ti on Si in 3C-SiC"], "host": {"name": "3C-SiC", "space_group": "F-43m", "conventional_vectors_ang": {"a": [4.357, 0.0, 0.0], "b": [0.0, 0.0, 4.357], "c": [0.0, -4.357, 0.0]}, "about": "Its lattice was relaxed beforehand in our DFT code, with r²SCAN.", "conduction_edge_at": "X", "valence_edge_at": "Γ"}, "cell": {"about": "One neutral dopant in a periodic cell with the undoped lattice, so the dopants form an ordered array, all of them substitutional, with no pairs, clusters or compensating defects. It doesn't show whether so much can be dissolved, or how much of it would be active in a real sample. In particular, one neutral dopant can't form a negative DX centre by taking another's electron.", "formula": "Si31C32Ti", "nearest_dopants_apart_ang": 8.7, "vectors_ang": [[8.713, 0.0, 0.0], [0.0, 8.713, 0.0], [0.0, 0.0, 8.713]]}, "structure": {"method": "r²SCAN in VASP 6.6.1 (our patched build), on a k-mesh of 3×3×3, through Γ, with our own optimiser. PBEsol first relaxed 6 starts with no symmetry in a cell of 64 atoms: the dopant on its site, with its neighbours moved out or in, with a bond broken in either of two ways, and shaken. r²SCAN then relaxed the lowest few there, each with the symmetry that it nearly had, and the best once more with no symmetry and a bond stretched. A form with less symmetry is taken only if it's lower by about 0.03 eV. In r²SCAN, a dopant whose valence differs from the replaced atom's began with a moment, and unless one is given lost it, or was lower without it. A hybrid's own relaxation, which wasn't run, might trap a carrier that this leaves free.", "site": "Si site, beside 4 C", "point_group": "-43m", "keeps_the_site's_symmetry": true, "dopant's_move_ang": 0.0, "bonds_ang": ["C 1.999", "C 1.999", "C 1.999", "C 1.999"], "the_replaced_atom's_bonds_ang": ["C 1.887", "C 1.887", "C 1.887", "C 1.887"], "atoms_near_the_dopant_ang": ["Ti 0.000 0.000 0.000", "C 1.154 -1.154 -1.154", "C 1.154 1.154 1.154", "C -1.154 -1.154 1.154", "C -1.154 1.154 -1.154", "Si 0.001 2.192 2.192", "Si -0.001 2.192 -2.192", "Si -0.001 -2.192 2.192", "Si 0.001 -2.192 -2.192", "Si 2.192 0.001 2.192", "Si 2.192 -0.001 -2.192", "Si 2.192 2.192 0.001", "Si 2.192 -2.192 -0.001", "Si -2.192 -0.001 2.192", "Si -2.192 0.001 -2.192", "Si -2.192 2.192 -0.001", "Si -2.192 -2.192 0.001", "C 1.091 -1.091 3.270", "C 1.091 1.091 -3.270", "C 1.091 3.270 -1.091", "C 1.091 -3.270 1.091", "C 3.270 -1.091 1.091", "C 3.270 1.091 -1.091", "C -3.270 -1.091 -1.091", "C -3.270 1.091 1.091", "C -1.091 -1.091 -3.270", "C -1.091 1.091 3.270", "C -1.091 3.270 1.091", "C -1.091 -3.270 -1.091"]}, "lattice_strain": {"method": "r²SCAN in VASP 6.6.1 (our patched build): the doped cell's stress, less the undoped cell's and corrected for the plane waves' cutoff and the forces left on its atoms, over the host's stiffness. This is the strain that would free the cell, to first order, averaged over the dopant's orientations. It includes the free carriers' own effect. The bands below are at the undoped lattice, and the gap's further change is the undoped host's under this strain, in r²SCAN.", "known_error": "Against measured lattices, for 17 dopants in Si, Ge, diamond, GaAs, GaSb and two oxides, the median error in the strain over the dopants' density was 0.25 Å³, or 9%, with every sign right, which passed our check. In those oxides, Nb's in SrTiO₃ was 1% too large, and Sn's in In₂O₃ 37% too small. It has no layered host.", "mean_linear_strain_percent": 0.275, "linear_strain_over_the_dopants'_density_ang3": 1.82, "gap's_further_change_eV": 0.005}, "bands": {"method": "Each method is a self-consistent run in VASP 6.6.1 (our patched build) on the structure above, with a Gaussian smearing of 0.08 eV and no spin–orbit coupling. Our own script unfolds its orbitals by projecting them on the host's Bloch states. A doped cell's band edge is where most of the weight of the host's edge state has gone, so the dopant's own states may lie in the gap beyond it. Where the dopant splits degenerate states, an edge or valley is the mean of those that fold onto one k-point of the cell. Changes are from the same cell with no dopant, and an edge's own shift is against the mean potential at the cores of the host's atoms beyond the dopant's neighbours. A share on an atom is that of the weight within all the atoms' spheres. Carriers count as free where over half of their orbital (or 35%, if that gives a whole number of them) lies on the host's few states nearest the edge, or nearly all on its nearest dozen, and the edge itself holds some. Two filled orbitals that share one such state evenly count as one. The plane waves reach 430 eV, with the PAW files C_GW, Si_GW and Ti_sv. Levels are from the doped cell's valence edge, and their ranges are over the k-points that were run. The dopant's own are the states with over a quarter of their weight on it, within the energies that were looked at.", "known_error": "For 11 isovalent dopants in tetrahedral hosts and In₂O₃, HSE06's change of gap, with the lattice free, always had the measured sign, and a median error of 0.02 eV, or 18% (15 to 34% in the meta-GGAs). It missed our check on the differences between one host's dopants. In our tests on F in ZnO and Al in Si, a cutoff of 620 eV with finer grids moved the meta-GGAs' change of gap, Fermi level and mass by at most 1%. For Al in 54 atoms of Si, a finer k-mesh moved HSE06's by 3%, 1% and under 1%. The array's shape matters. For 147 dopants in two shapes of cell, scaled to one concentration, r²SCAN's change of gap differed by a median of 0.012 eV (28% of it), and for one in ten by over 0.04 eV, or more than its own size.", "HSE06, a screened hybrid": {"k_mesh": "2×2×2, shifted off Γ", "spin": "It was run without spin.", "outcome": "It gives no free carriers.", "undoped_gap_eV": 2.223, "gap_change_eV": 0.102, "conduction_edge": {"shift_eV": -0.003, "weight_kept_percent": 92, "on_the_dopant_percent": 6.8}, "valence_edge": {"shift_eV": -0.105, "weight_kept_percent": 97, "on_the_dopant_percent": 2.3}, "gap_between_the_cell's_filled_and_empty_bands_at_the_k_points_run_eV": 2.325, "conduction_band_at_the_level_that_one_electron_for_each_dopant_would_reach": {"slope_over_the_undoped_band's": 0.91, "at_each_pair_of_k_points": [0.92, 0.91], "with_only_the_seven_nearest_put_down_to_the_array": 0.9, "with_the_array's_own_slowing": 0.9, "weight_kept_percent": 88, "on_the_dopant_percent": 14.0, "mostly_in_its_shell": "d", "on_the_replaced_atom_when_undoped_percent": 2.2}, "dopant's_own_levels": [{"shell": "d", "lies": "in the conduction band", "filled_percent": 0, "on_the_dopant_percent": 80}, {"shell": "d", "lies": "in the conduction band", "mean_eV": 4.33, "filled_percent": 0, "on_the_dopant_percent": 42}], "energies_looked_at_eV": [-1.2, 5.8]}, "r²SCAN, a meta-GGA": {"k_mesh": "6×6×6, shifted off Γ", "spin": "It was run without spin.", "outcome": "It gives no free carriers.", "undoped_gap_eV": 1.72, "gap_change_eV": 0.11, "conduction_edge": {"shift_eV": 0.009, "weight_kept_percent": 91, "on_the_dopant_percent": 6.5}, "valence_edge": {"shift_eV": -0.102, "weight_kept_percent": 97, "on_the_dopant_percent": 2.6}, "gap_between_the_cell's_filled_and_empty_bands_at_the_k_points_run_eV": 1.831, "conduction_band_at_the_level_that_one_electron_for_each_dopant_would_reach": {"slope_over_the_undoped_band's": 0.89, "at_each_pair_of_k_points": [0.9, 0.89], "with_only_the_seven_nearest_put_down_to_the_array": 0.88, "with_the_array's_own_slowing": 0.88, "weight_kept_percent": 86, "on_the_dopant_percent": 16.0, "mostly_in_its_shell": "d", "on_the_replaced_atom_when_undoped_percent": 2.3}, "dopant's_own_levels": [{"shell": "d", "lies": "in the conduction band", "mean_eV": 3.22, "range_eV": [2.59, 4.27], "filled_percent": 0, "on_the_dopant_percent": 58}], "energies_looked_at_eV": [-1.2, 4.7]}, "TASK, a meta-GGA made for band gaps": {"k_mesh": "6×6×6, shifted off Γ", "spin": "It was run without spin.", "outcome": "It gives no free carriers.", "undoped_gap_eV": 1.99, "gap_change_eV": 0.108, "conduction_edge": {"shift_eV": 0.002, "weight_kept_percent": 91, "on_the_dopant_percent": 7.0}, "valence_edge": {"shift_eV": -0.106, "weight_kept_percent": 97, "on_the_dopant_percent": 2.5}, "gap_between_the_cell's_filled_and_empty_bands_at_the_k_points_run_eV": 2.098, "conduction_band_at_the_level_that_one_electron_for_each_dopant_would_reach": {"slope_over_the_undoped_band's": 0.89, "at_each_pair_of_k_points": [0.89, 0.88], "with_only_the_seven_nearest_put_down_to_the_array": 0.87, "with_the_array's_own_slowing": 0.87, "weight_kept_percent": 86, "on_the_dopant_percent": 18.0, "mostly_in_its_shell": "d", "on_the_replaced_atom_when_undoped_percent": 2.3}, "dopant's_own_levels": [{"shell": "d", "lies": "in the conduction band", "mean_eV": 3.55, "range_eV": [2.79, 4.61], "filled_percent": 0, "on_the_dopant_percent": 60}], "energies_looked_at_eV": [-1.0, 5.2]}, "LAK, a meta-GGA made for gaps and bonding": {"k_mesh": "6×6×6, shifted off Γ", "spin": "It was run without spin.", "outcome": "It gives no free carriers.", "undoped_gap_eV": 2.134, "gap_change_eV": 0.079, "conduction_edge": {"shift_eV": -0.022, "weight_kept_percent": 91, "on_the_dopant_percent": 8.3}, "valence_edge": {"shift_eV": -0.101, "weight_kept_percent": 97, "on_the_dopant_percent": 2.6}, "gap_between_the_cell's_filled_and_empty_bands_at_the_k_points_run_eV": 2.213, "conduction_band_at_the_level_that_one_electron_for_each_dopant_would_reach": {"slope_over_the_undoped_band's": 0.87, "at_each_pair_of_k_points": [0.88, 0.87], "with_only_the_seven_nearest_put_down_to_the_array": 0.86, "with_the_array's_own_slowing": 0.85, "weight_kept_percent": 83, "on_the_dopant_percent": 20.0, "mostly_in_its_shell": "d", "on_the_replaced_atom_when_undoped_percent": 2.3}, "dopant's_own_levels": [{"shell": "d", "lies": "in the conduction band", "mean_eV": 3.5, "range_eV": [2.83, 4.5], "filled_percent": 0, "on_the_dopant_percent": 60}], "energies_looked_at_eV": [-1.2, 5.1]}}, "run_times": ["PBEsol relaxation of a doped cell in VASP, 6 runs (64 atoms): 158 to 294 s each on 8 vCPUs (AMD EPYC, Intel Xeon).", "r²SCAN relaxation of a doped cell in VASP (64 atoms): 315 s on 8 vCPUs (AMD EPYC).", "r²SCAN relaxation of a doped cell in VASP (64 atoms): 1,074 s on 16 vCPUs (AMD EPYC).", "r²SCAN stress of the doped cell in VASP (64 atoms): 788 s on 8 vCPUs (AMD EPYC).", "r²SCAN stress of the undoped cell in VASP (64 atoms): 583 s on 8 vCPUs (AMD EPYC).", "r²SCAN bands of the doped cell in VASP (64 atoms): 333 s on 16 vCPUs (AMD EPYC).", "r²SCAN bands of the undoped cell in VASP (64 atoms): 309 s on 32 vCPUs (AMD EPYC).", "TASK bands of the doped cell in VASP (64 atoms): 580 s on 16 vCPUs (Intel Xeon).", "TASK bands of the undoped cell in VASP (64 atoms): 179 s on 32 vCPUs (AMD EPYC).", "LAK bands of the doped cell in VASP (64 atoms): 358 s on 16 vCPUs (Intel Xeon).", "LAK bands of the undoped cell in VASP (64 atoms): 204 s on 32 vCPUs (AMD EPYC).", "HSE06 bands of the doped cell in VASP (64 atoms): 863 s on 32 vCPUs (AMD EPYC).", "HSE06 bands of the undoped cell in VASP (64 atoms): 603 s on 32 vCPUs (AMD EPYC)."]}